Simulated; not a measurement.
{"formula": "Tb3CrSe6", "space_group": "Pnnm", "property": "electric field gradients and quadrupole couplings", "method": {"name": "r²SCAN", "program": "our DFT code", "known_error": "In our tests on 74 crystals, none a known magnet or with a U, 83 quadrupole couplings lay typically 10% from the measured ones, but small ones can be far off, and in four salts with nearly degenerate d orbitals Fe's Mössbauer splittings were mostly 1.6 to 3 times too large."}, "notes": ["The gradients are for atoms at rest. Vzz is the tensor's principal value of largest size. A coupling is the size of eQVzz/h, for the isotope's tabulated quadrupole moment Q (Stone, IAEA, INDC(NDS)-0833, 2021). A site's number counts its element's sites in the structure's order.", "The gradients are those of the magnetic state, whose order, uneven filling of the orbitals or slight distortion can give a site a gradient or an asymmetry that the structure's symmetry forbids. Where it makes a site's atoms differ, the largest is given. An NQR line leaves out the hyperfine field of that order, which would split it.", "Any hyperfine field from the 4f moments of Tb is left out.", "The remaining notes are on the crystal's structure and ground state.", "Tb is calculated as trivalent, with its 4f electrons held in the core, so their moment and levels are left out. Its PAW file is pslibrary's, regenerated with an added f projector that was set by agreement with VASP.", "r²SCAN can choose the wrong magnetic order, or give one to a crystal that really has none."], "caution": "Some of these results are doubtful; see the notes after them.", "structure": {"cell": {"a": 13.946, "b": 16.793, "c": 3.937}, "sites": [["Tb", "4g", 0.2435, 0.0974, 0], ["Tb", "4g", 0.3185, 0.8521, 0], ["Tb", "4g", 0.4501, 0.2778, 0], ["Cr", "2a", 0, 0, 0], ["Cr", "2c", 0, 0.5, 0], ["Se", "4g", 0.1043, 0.2459, 0], ["Se", "4g", 0.1199, 0.8908, 0], ["Se", "4g", 0.181, 0.4797, 0], ["Se", "4g", 0.1889, 0.7101, 0], ["Se", "4g", 0.4177, 0.5765, 0], ["Se", "4g", 0.478, 0.098, 0]], "relaxed_in": "r²SCAN", "starting_structure": "a measured one from the Crystallography Open Database"}, "values": {"sites": {"Tb1": {"Vzz_1e21_V_per_m2": null}, "Tb2": {"Vzz_1e21_V_per_m2": null}, "Tb3": {"Vzz_1e21_V_per_m2": null}, "Cr1": {"Vzz_1e21_V_per_m2": -4.65, "asymmetry": 0.19, "Vzz_axis": "towards a neighbouring Se", "isotope": "53Cr", "quadrupole_coupling_size_MHz": 16.9, "highest_NQR_line_MHz": 8.48}, "Cr2": {"Vzz_1e21_V_per_m2": -1.17, "asymmetry": 0.97, "isotope": "53Cr", "quadrupole_coupling_size_MHz": 4.25, "highest_NQR_line_MHz": 2.44}, "Se1": {"Vzz_1e21_V_per_m2": -3.34, "asymmetry": 0.6}, "Se2": {"Vzz_1e21_V_per_m2": 5.74, "asymmetry": 0.48}, "Se3": {"Vzz_1e21_V_per_m2": 2.61, "asymmetry": 0.49}, "Se4": {"Vzz_1e21_V_per_m2": -4.91, "asymmetry": 0.19}, "Se5": {"Vzz_1e21_V_per_m2": -12.6, "asymmetry": 0.43}, "Se6": {"Vzz_1e21_V_per_m2": -6.64, "asymmetry": 0.23}}}, "ground_state": {"method": "r²SCAN", "program": "our DFT code", "energy_above_hull_meV_per_atom": 6, "magnetic_order_without_4f_moments": "ferromagnetic", "kind_of_order_is_decided_in_this_method": false}, "notes_on_the_results": {"notes": ["In 10²¹ V/m², Vzz comes out as −7.46 (asymmetry 0.46) at Tb1, −7.27 (asymmetry 0.72) at Tb2 and +5.34 (asymmetry 0.19) at Tb3. That isn't given as a value, since the 4f electrons are frozen as a round shell, which leaves out their own gradient.", "By Löwdin's projections, Cr1's d orbitals hold 4.71 electrons, and dxy + dx²−y² − (dxz + dyz)/2 − dz² is −0.09, with z along the axis of Vzz; Cr2's d orbitals hold 4.69 electrons, and dxy + dx²−y² − (dxz + dyz)/2 − dz² is −0.03, with z along the axis of Vzz. These counts move charge from anions to cations, so they compare only between sites with like neighbours, and to about 0.03 electron. A positive imbalance makes Vzz more positive, but uneven p orbitals, which aren't counted, often outweigh it.", "Where the asymmetry is near 1, Vzz's sign and axis say little.", "The remaining notes are on the crystal's structure and ground state.", "The magnetic order is undecided, since the lowest states are too close to rank with confidence.", "The gap depends on the order: in r²SCAN and on the same k-points, another state, with opposed spins and no net moment, has a gap that is 0.09 eV wider.", "Without a U, the gap in r²SCAN of a compound with moments on an open d shell can be several times too narrow."]}, "run_times": {"this_property": ["Our DFT code, r²SCAN single point with electric field gradients (40 atoms, 60 k-points, spin-polarised): 2.7 min on 16 vCPUs (Intel Xeon).", "Our DFT code, r²SCAN single point (40 atoms, 60 k-points, spin-polarised): 3.1 min on 16 vCPUs (Intel Xeon).", "Together these used 93 vCPU-minutes."]}}